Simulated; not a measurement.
{"formula": "NaCdP", "space_group": "Pnma", "property": "band gap", "method": {"name": "HSE06, without phonons or spin–orbit coupling, but for the values that name the coupling", "program": "our DFT code", "known_error": "In our tests on 27 semiconductors to which it gave under 1 eV, HSE06 missed the measured gap by 0.2 eV on average."}, "values": {"band_gap_eV": 0.86, "gap_type": "direct", "valence_top_at": "Γ", "conduction_bottom_at": "Γ", "least_direct_gap_eV": 0.86, "band_gap_with_spin_orbit_eV": 0.86}, "structure": {"cell": {"a": 7.385, "b": 4.344, "c": 7.816}, "sites": [["Na", "4c", 0.0175, 0.25, 0.1734], ["Cd", "4c", 0.1535, 0.25, 0.5761], ["P", "4c", 0.2811, 0.25, 0.8919]], "relaxed_in": "r²SCAN", "starting_structure": "a calculated one from the Open Quantum Materials Database"}, "ground_state": {"method": "r²SCAN", "program": "our DFT code", "energy_above_hull_meV_per_atom": 0, "band_gap_eV": 0.65, "magnetic_order": "none"}, "notes_on_the_results": {"notes": ["Spin–orbit coupling doesn't change the gap in r²SCAN on this structure, and so is taken not to change HSE06's.", "The remaining notes are on the crystal's structure and ground state.", "An estimate puts this formula's other structure higher. It rests on a stored DFT result in ABINIT's r²SCAN, shifted by a fit to the scale of our DFT code's r²SCAN. Only the shift depends on a structure that a learned potential relaxed."]}, "run_times": {"this_property": ["Our DFT code, HSE06 single point with band energies (12 atoms, 72 k-points, bands at 1 k-point): 36 s on 16 vCPUs (Intel Xeon).", "Our DFT code, r²SCAN+SOC single point with band energies (12 atoms, 60 k-points, with a search for the band edges over many further k-points): 14 s on 16 vCPUs (Intel Xeon).", "Together these used 13 vCPU-minutes.", "Of these, the runs added for a study of the band edges with spin–orbit coupling (methods run: r²SCAN+SOC) used 3.7 vCPU-minutes.", "A calculation may also rest on runs that weren't added for it."]}}